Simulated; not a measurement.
{"formula": "Li3CuNp2S6", "space_group": "C2/m", "property": "Mössbauer parameters", "of": {"nucleus": "237Np"}, "method": {"name": "r²SCAN", "program": "dft", "known_error": "In our tests its isomer shifts missed 6 measured ones by 6 mm/s on average, of a range of 92."}, "notes": ["The parameters are for atoms at rest. They are calculated with harder PAW data than usual. Velocities are for the γ ray of 59.54 keV. The coupling is eQVzz, for the ground level's tabulated quadrupole moment Q of +3886 mb (Stone, IAEA, INDC(NDS)-0833, 2021).", "The isomer shift is against NpAl₂, from the density at the nucleus by a straight line that is fitted to the measured shifts of 6 sites. So few sites, of which only one is in a metal, make the known error itself unsure. The one of Np(VI) was missed by 16 mm/s when it was left out of the fit. We haven't compared this nucleus's calculated couplings with measured ones.", "Spin–orbit coupling is left out, which can move the gradients at and beside Np. In our tests it moved some heavy elements' by next to nothing, and Bi's in Bi₂Se₃ by over half.", "The gradients are those of the magnetic state, whose order, uneven filling of the orbitals or slight distortion can give a site a gradient or an asymmetry that the structure's symmetry forbids.", "The remaining notes are on the crystal's structure and ground state.", "A partly filled 5f shell has several states in r²SCAN, and a calculation can end in one that is up to 0.1 eV per atom above the lowest, with another gap and another ranking of the magnetic orders.", "The ground state's moments on neptunium are the spins alone, without the orbital moments that spin–orbit coupling brings. The real moments on neptunium, and their order, may be quite different, or they may vanish.", "r²SCAN puts the filled 5f levels of neptunium too high and the empty ones too low, so the real gap may be much wider than r²SCAN's.", "r²SCAN can choose the wrong magnetic order, or give one to a crystal that really has none."], "values": {"sites": {"Np": {"isomer_shift_mm_per_s": -2, "quadrupole_coupling_mm_per_s": null}}}, "structure": {"cell": {"a": 6.622, "b": 11.435, "c": 6.542, "beta": 109.67}, "sites": [["Li", "2a", 0, 0, 0], ["Li", "4g", 0, 0.3371, 0], ["Cu", "2d", 0, 0.5, 0.5], ["Np", "4h", 0, 0.1669, 0.5], ["S", "4i", 0.2514, 0, 0.7499], ["S", "8j", 0.2476, 0.3352, 0.7478]], "relaxed_in": "r²SCAN", "starting_structure": "a calculated one from the Alexandria database"}, "ground_state": {"method": "r²SCAN", "program": "dft", "energy_above_hull_meV_per_atom": 60, "magnetic_order": "antiferromagnetic"}, "notes_on_the_results": {"notes": ["At Np the calculation gives a quadrupole coupling eQVzz of +18.21 mm/s, from Vzz = +9.30 at 53° to its shortest bond (to S) and η = 0.38, with Vzz in 10²¹ V/m².", "No quadrupole coupling is given as a value, since the f shell may be partly filled, and this calculation can't be relied on for which of its orbitals are filled.", "No hyperfine field is given, since at Np it usually comes mostly from the 5f electrons' orbital moment, which needs spin–orbit coupling."]}, "run_times": {"this_property": ["r²SCAN single point with electric field gradients (24 atoms, 96 k-points, spin-polarised, 800 eV cutoff): 6.0 min on 16 vCPUs (Intel Xeon)."]}}